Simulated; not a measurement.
{"material": "amorphous Ge₁₆As₁₁Se₇₃", "family": "selector and phase-change alloys", "design": {"base": "Se", "second": "As", "second_percent": 11, "third": "Ge", "third_percent": 16, "fourth": null, "fourth_percent": 0}, "nominal_atomic_percent": {"As": 11.0, "Ge": 16.0, "Se": 73.0}, "method": "One cell of this glass, which learned potentials quenched from the melt and DFT then relaxed. One cell's values scatter about the glass's. The melts were cooled under a load, which was chosen to bring six trial glasses near their measured densities. So fast a quench leaves more disorder than a real glass has, and the composition may really crystallise or unmix. VASP then calculated the cells in r²SCAN+rVV10 at one k-point, without spin. A cell counts as relaxed if no force is over 0.15 eV/Å. A learned potential proposes how the ions follow a strain or a field, and directions in which it slides are pinned. That can leave one cell's modulus a fifth too high. The moduli are Voigt's averages, an upper bound. Neighbours are counted within 0.4 Å of the sum of their covalent radii but not across four-membered rings, and their means are over the atoms. The mean bond length averages each kind of bond's median. The formation energy is from the elements' crystals and molecules, whose runs had their own cutoff and k-meshes, with no correction. The electrons' responses are plain r²SCAN's. The spectrum is of independent electrons on a finer mesh, with the empty bands raised by HSE06's shift. Tauc's line is fitted where α is 100,000 to 400,000 per cm. The index is at 1550 nm, from that spectrum alone. The index leaves out the defects' absorption, below the Tauc gap or under 0.25 eV in r²SCAN. A nearly gapless cell's index can be a fifth from the others'.", "check_against_measurements": {"summary": "Against measurements on chalcogenide films and glasses, this method's mean error, and its root-mean-square error in a change, were: density 3% low and 4% (32 cases, and 1 with no value); Young's modulus 14% low and 20% (32 cases); index 7% high and 11% (18 cases); dielectric constant κ 4% high and 24% (8 cases, and 2 with no value); Tauc gap 22% low and 29% (27 cases). Over amorphous materials of all sorts, they were 1% high and 2% for 50 bond lengths, and 1% high and 13% for 53 coordination numbers. Between like materials the Tauc gap did no better than predicting no change. There were too few cases to judge dielectric constant κ. No formation energy or thermal conductivity was compared.", "properties": {"density": {"bar": "met", "least_change_taken_as_resolved": "10%"}, "Young's modulus": {"bar": "missed, with an error in a change of 20%, against a bar of 13% and 44% for predicting no change", "least_change_taken_as_resolved": "22%"}, "refractive index": {"bar": "missed, with an error in a change of 11%, against a bar of 3.5% and 22% for predicting no change", "least_change_taken_as_resolved": "13%"}, "mean bond length": {"bar": "missed, with an error in a change of 2.7% among films, against a bar of 2% and 22% for predicting no change", "least_change_taken_as_resolved": "4%"}, "mean coordination number": {"bar": "missed, with an error in a change of 13% (15% among films), against a bar of 10% and 69% for predicting no change", "least_change_taken_as_resolved": "17%"}}, "failed": {"Tauc gap, between like materials": "an error in a change of 29%, against a bar of 9% and 24% for predicting no change"}}, "atoms_in_the_cell": {"As": 12, "Ge": 16, "Se": 74}, "density_g_per_cm3": 4.27, "youngs_modulus_gpa": 13.761, "mean_coordination": 2.431, "mean_bond_length_angstrom": 2.388, "formation_energy_ev_per_atom": -0.096, "bulk_modulus_gpa": 11.464, "shear_modulus_gpa": 5.293, "failures": [], "structure_from_the_learned_potential": {"cubic_cell_side_angstrom": 14.6, "positions_angstrom": {"As": [[14.23, 14.43, 12.598], [6.464, 0.546, 7.262], [1.569, 11.37, 13.332], [5.588, 6.277, 9.137], [5.496, 12.567, 9.023], [10.337, 4.467, 10.139], [11.168, 7.277, 13.206], [8.403, 7.373, 10.951], [6.607, 0.718, 12.984], [12.459, 2.353, 2.335], [2.321, 4.525, 14.19], [8.739, 11.532, 7.973]], "Ge": [[0.353, 12.417, 4.802], [3.018, 8.413, 13.703], [5.903, 9.775, 0.895], [9.362, 0.075, 0.519], [7.264, 3.288, 5.049], [2.64, 5.248, 7.711], [11.621, 11.999, 5.957], [3.378, 2.37, 12.04], [9.577, 8.337, 1.59], [11.28, 8.746, 8.009], [1.136, 3.065, 3.304], [12.036, 7.563, 4.26], [0.263, 3.44, 7.037], [14.327, 6.405, 2.433], [4.655, 13.339, 0.501], [7.662, 5.895, 3.38]], "Se": [[5.116, 3.099, 10.556], [6.479, 11.334, 7.199], [9.734, 2.428, 8.949], [8.94, 9.081, 8.09], [11.522, 13.7, 0.669], [7.415, 5.621, 12.266], [4.127, 2.884, 14.241], [12.484, 7.609, 9.781], [9.385, 12.004, 5.449], [12.247, 8.866, 11.75], [9.314, 2.327, 1.338], [1.501, 9.182, 12.106], [5.256, 7.714, 1.926], [0.491, 10.493, 0.706], [4.254, 5.847, 6.021], [7.845, 13.382, 1.784], [6.54, 7.944, 3.868], [3.777, 11.079, 9.912], [12.339, 14.202, 6.497], [11.306, 3.018, 7.352], [0.414, 5.802, 7.089], [8.836, 5.948, 9.027], [2.516, 14.124, 0.331], [5.747, 13.035, 12.988], [1.733, 5.35, 3.25], [10.08, 8.852, 3.861], [14.589, 6.84, 0.044], [2.209, 10.941, 5.167], [12.21, 5.511, 3.053], [4.287, 14.208, 7.702], [12.095, 0.35, 11.59], [0.804, 0.381, 10.562], [8.806, 5.095, 5.303], [12.005, 14.584, 2.768], [1.38, 13.447, 2.843], [12.472, 10.767, 7.838], [8.04, 12.355, 10.477], [8.445, 1.258, 4.66], [1.642, 9.755, 7.1], [14.548, 13.556, 6.891], [11.657, 13.167, 10.096], [12.918, 5.604, 13.577], [9.283, 4.207, 12.317], [13.31, 2.505, 8.567], [3.936, 6.242, 13.534], [12.935, 11.366, 4.085], [2.414, 2.868, 7.8], [4.845, 11.523, 2.099], [11.344, 2.756, 0.273], [5.0, 9.721, 13.319], [10.183, 11.694, 11.164], [0.041, 2.372, 1.304], [14.04, 12.035, 12.436], [8.937, 0.222, 12.807], [11.771, 6.901, 6.533], [5.27, 7.612, 7.171], [3.245, 6.184, 9.79], [3.291, 2.042, 3.371], [8.821, 6.1, 1.326], [2.96, 0.079, 11.394], [11.615, 8.742, 0.439], [14.16, 8.448, 3.652], [6.527, 14.553, 4.949], [1.759, 11.372, 8.784], [1.416, 3.673, 12.085], [6.448, 1.148, 10.572], [2.154, 8.937, 1.324], [6.13, 4.097, 3.095], [6.204, 8.203, 10.404], [5.878, 2.901, 6.945], [2.938, 14.528, 4.28], [8.264, 10.07, 0.614], [6.118, 0.361, 1.585], [14.253, 2.357, 5.012]]}}, "structure_relaxed_by_dft": {"cubic_cell_side_angstrom": 14.541, "positions_angstrom": {"As": [[13.951, 14.455, 12.311], [6.742, 0.684, 7.575], [1.277, 11.352, 12.862], [5.998, 6.259, 8.901], [5.721, 12.508, 9.028], [10.172, 4.127, 10.824], [11.059, 6.903, 12.879], [8.266, 7.318, 11.44], [6.372, 0.627, 13.252], [12.134, 2.426, 2.347], [2.073, 4.532, 14.066], [8.89, 11.135, 8.266]], "Ge": [[0.581, 12.419, 4.755], [2.819, 8.418, 13.402], [5.806, 9.35, 0.661], [9.238, 14.408, 0.617], [7.528, 3.348, 5.297], [2.902, 5.078, 7.685], [11.784, 12.008, 6.032], [3.084, 2.35, 11.915], [9.464, 8.114, 1.358], [11.613, 8.68, 7.813], [0.889, 3.495, 3.375], [11.962, 7.69, 3.953], [0.243, 3.65, 7.116], [14.223, 6.607, 2.063], [4.764, 12.917, 1.053], [7.642, 5.797, 3.367]], "Se": [[4.985, 2.933, 10.553], [6.653, 11.032, 7.351], [9.651, 2.592, 8.982], [9.254, 8.774, 7.846], [11.485, 13.614, 0.69], [6.851, 5.442, 11.985], [3.773, 2.746, 14.158], [12.89, 7.578, 9.557], [9.611, 11.87, 5.498], [12.125, 8.598, 11.517], [9.029, 2.166, 1.254], [1.434, 9.198, 11.663], [5.085, 7.295, 1.629], [0.146, 10.463, 0.25], [4.432, 5.695, 5.939], [7.98, 13.218, 2.264], [6.266, 7.718, 3.652], [3.882, 11.149, 9.867], [12.485, 14.255, 6.493], [11.181, 3.639, 7.585], [0.748, 5.967, 7.199], [9.481, 6.112, 9.696], [2.498, 13.689, 0.86], [5.112, 13.057, 13.254], [1.644, 5.709, 3.099], [9.93, 8.885, 3.569], [14.473, 6.782, 14.188], [2.535, 11.096, 4.986], [12.162, 5.65, 2.73], [4.579, 14.116, 7.645], [11.675, 0.484, 11.75], [0.49, 0.605, 10.279], [8.768, 5.395, 5.437], [11.942, 0.024, 2.77], [1.371, 14.132, 2.95], [12.707, 10.765, 7.849], [8.237, 11.121, 10.739], [9.025, 1.49, 5.24], [1.815, 10.006, 6.933], [0.216, 13.75, 6.718], [11.161, 13.484, 10.046], [12.876, 5.335, 13.305], [8.456, 3.827, 12.513], [13.2, 2.908, 8.708], [3.719, 6.237, 13.369], [13.089, 11.541, 4.03], [2.352, 2.746, 7.675], [5.051, 10.939, 2.296], [11.058, 2.767, 0.246], [4.814, 9.689, 13.09], [10.5, 11.525, 11.188], [14.361, 2.732, 1.384], [13.751, 12.065, 11.855], [8.537, 14.18, 12.909], [12.124, 6.969, 6.21], [5.264, 7.601, 7.046], [3.737, 5.778, 9.781], [3.135, 2.657, 3.513], [8.75, 5.859, 1.267], [2.574, 0.097, 11.234], [11.454, 8.472, 0.103], [13.966, 8.701, 3.139], [7.235, 14.526, 5.356], [1.985, 11.641, 8.609], [1.171, 3.749, 11.922], [5.92, 0.771, 10.875], [1.929, 9.101, 1.01], [6.428, 3.767, 3.203], [6.431, 8.235, 10.175], [5.942, 2.93, 7.029], [2.942, 0.536, 4.452], [8.102, 9.631, 0.131], [6.058, 0.036, 2.147], [13.894, 2.852, 5.059]]}}, "run_times": ["melt and quench on a learned NEP in LAMMPS, and an anneal on PET-MAD-S 1.6, 6 runs (97 to 102 atoms): 992 to 1,081 s each on 4 vCPUs (AMD EPYC).", "r²SCAN+rVV10 relaxation in VASP, 6 runs (97 to 102 atoms): 356 to 1,862 s each on 16 vCPUs (AMD EPYC, Intel Xeon).", "r²SCAN response to a field in VASP, 4 runs (97 to 102 atoms): 925 to 2,216 s each on 16 vCPUs (AMD EPYC, Intel Xeon).", "r²SCAN+rVV10 force constants in VASP, 4 runs (97 to 102 atoms): 570 to 854 s each on 16 vCPUs (AMD EPYC, Intel Xeon).", "r²SCAN+rVV10 elastic constants in VASP, 6 runs (97 to 102 atoms): 662 to 1,036 s each on 16 vCPUs (AMD EPYC, Intel Xeon).", "HSE06 levels in VASP, 4 runs (97 to 102 atoms): 138 to 190 s each on 16 vCPUs (AMD EPYC, Intel Xeon).", "r²SCAN optical spectrum in VASP, 4 runs (97 to 102 atoms): 364 to 664 s each on 16 vCPUs (AMD EPYC, Intel Xeon)."]}